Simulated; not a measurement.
{"formula": "Sr2InPuS5", "space_group": "Cmc2_1", "property": "magnetic ordering temperature, exchange couplings and magnons", "method": {"name": "r²SCAN+rVV10 fit to collinear orders' energies, with a classical Monte Carlo", "program": "The DFT code and UppASD 6.0.2", "known_error": "Our tests had too few crystals with such spins to give its error."}, "notes": ["The couplings are from the energies of collinear orders, with the relaxed crystal held. 10 runs were made, in cells of up to 36 atoms. The k-meshes have 24 to 81 points.", "The Curie–Weiss temperature is much rougher than an ordering temperature, and can have the wrong sign where couplings compete.", "With the same couplings, quantum spins S would have mean-field and Curie–Weiss temperatures (S + 1)/S times as large as these classical ones.", "The remaining notes are on the crystal's structure and ground state.", "A partly filled 5f shell has several states in r²SCAN, and a calculation can end in one that is up to 0.1 eV per atom above the lowest, with another gap and another ranking of the magnetic orders.", "r²SCAN puts the filled 5f levels of plutonium too high and the empty ones too low, so the real gap may be much wider than r²SCAN's.", "With spin–orbit coupling a gap in r²SCAN+rVV10 is usually too narrow, so it needn't be nearer the real one than the gap without.", "r²SCAN+rVV10 can choose the wrong magnetic order, or give one to a crystal that really has none."], "caution": "Some of these results are doubtful; see the notes after them.", "structure": {"cell": {"a": 4.085, "b": 17.233, "c": 12.547}, "sites": [["Sr", "4a", 0, 0.1116, 0], ["Sr", "4a", 0, 0.1355, 0.3814], ["In", "4a", 0, 0.4711, 0.2357], ["Pu", "4a", 0, 0.2129, 0.6749], ["S", "4a", 0, 0.051, 0.6279], ["S", "4a", 0, 0.2855, 0.0256], ["S", "4a", 0, 0.3179, 0.3212], ["S", "4a", 0, 0.3717, 0.6876], ["S", "4a", 0, 0.4924, 0.9207]], "relaxed_in": "r²SCAN+rVV10", "starting_structure": "a calculated one from the Alexandria database"}, "values": {"curie_temperature_K": null}, "ground_state": {"method": "r²SCAN+rVV10", "program": "dft", "energy_above_hull_meV_per_atom": 20, "magnetic_order": "ferromagnetic"}, "notes_on_the_results": {"notes": ["The fit is too poor for any of the figures below to be given as a value. Such a misfit comes from couplings of more than two spins, from orbitals that are filled differently in different orders, or from longer couplings than could be fitted.", "They are fitted to E = −Σ J e·e over pairs of unit vectors, so a positive J favours parallel spins. There are 3 couplings, out to 8.9 Å, which take in those of longer bonds. Of the couplings, 2 are too small to tell from none, and taken as none. The fit has no separate term for one bond within that reach, at 8.17 Å, so its coupling is either missing or taken in by others. The model lacks a coupling between spins two steps apart along a row of neighbours, at 8.2 Å, which no order in a merely doubled cell can show. The fit misses the energies by 1.3 meV per spin, where those energies span 3.9 meV per spin. The spins are Pu 5.0 μB, by the orders' net moments. Spin–orbit coupling is left out, and the functional describes the f moments of Pu badly, so what follows may be far from the truth.", "The chief couplings in meV, each with the first atom's number of such neighbours: Pu–Pu +0.38 (4 at 8.86 Å).", "All of one atom's couplings add up to: Pu +1.53 meV.", "In the model this order is stable against every small turn, so no spiral, canting or other order lies lower.", "In a classical Monte Carlo (UppASD) it orders at 2.6 K, against 5.9 K in mean field. In one direction its order has next to no stiffness, since its layers or chains are hardly coupled or since couplings cancel, and a lone layer or chain of such spins never quite orders. So the Monte Carlo's figure is only an estimate: the temperature at which the order spreads across the finite sample that was simulated, or across one of its layers. Whether and where the real crystal orders would depend on its anisotropy and on quantum fluctuations, which are left out. The Curie–Weiss temperature is +5.9 K for these classical spins.", "Magnons, by UppASD's linear spin-wave theory without anisotropy: their band is 1.2 meV wide, and the long waves depend too much on distant couplings to be settled.", "The remaining notes are on the crystal's structure and ground state.", "The ground state's moments on plutonium are the spins alone, without the orbital moments that spin–orbit coupling brings. The real moments on plutonium, and their order, may be quite different, or they may vanish."]}, "run_times": {"this_property": ["r²SCAN+rVV10 single point, 10 runs (spin-polarised): from 69 s to 27 min (both of those: 36 atoms, 24 k-points) on 16 vCPUs, summing to 66 min.", "UppASD, classical Heisenberg Monte Carlo temperature scan with the model's ground state and spin waves (2 spins and 4 couplings per cell, supercells of some thousands of spins): 19 s on 16 vCPUs (Intel Xeon).", "Together these used 18 vCPU-hours."]}}